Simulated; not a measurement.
{"formula": "CuAl6Si2", "space_group": "P-62m", "property": "electric field gradients and quadrupole couplings", "method": {"name": "r²SCAN", "program": "dft", "known_error": "In our tests on 74 crystals, 83 quadrupole couplings of various elements lay typically 10% from the measured ones, and within 25% four times in five, though small ones can be far off."}, "notes": ["The gradients are for atoms at rest. Vzz is the tensor's principal value of largest size. A coupling is the size of eQVzz/h, for the isotope's tabulated quadrupole moment Q (Stone, IAEA, INDC(NDS)-0833, 2021). A site's number counts its element's sites in the structure's order."], "caution": "Some of these results are doubtful; see the notes after them.", "structure": {"cell": {"a": 6.544, "c": 3.767}, "sites": [["Cu", "1a", 0, 0, 0], ["Al", "3f", 0.3915, 0, 0], ["Al", "3g", 0.7514, 0, 0.5], ["Si", "2d", "1/3", "2/3", 0.5]], "relaxed_in": "r²SCAN", "starting_structure": "a calculated one from the Alexandria database"}, "values": {"sites": {"Cu": {"Vzz_1e21_V_per_m2": -1.16, "asymmetry": 0.0, "Vzz_axis": "along c", "isotope": "63Cu", "quadrupole_coupling_size_MHz": 6.19, "highest_NQR_line_MHz": 3.1}, "Al1": {"Vzz_1e21_V_per_m2": 1.49, "asymmetry": 0.85, "isotope": "27Al", "quadrupole_coupling_size_MHz": 5.29, "highest_NQR_line_MHz": 1.44}, "Al2": {"Vzz_1e21_V_per_m2": 0.31, "asymmetry": 0.87, "isotope": "27Al", "quadrupole_coupling_size_MHz": 1.08, "highest_NQR_line_MHz": 0.293}, "Si": {"Vzz_1e21_V_per_m2": 0.77, "asymmetry": 0.0}}}, "ground_state": {"method": "r²SCAN", "program": "dft", "energy_above_hull_meV_per_atom": 124, "magnetic_order": "none"}, "notes_on_the_results": {"notes": ["By Löwdin's projections, Cu's d orbitals hold 9.65 electrons, and dxy + dx²−y² − (dxz + dyz)/2 − dz² is +0.01, with z along the axis of Vzz. These counts move charge from anions to cations, so they compare only between sites with like neighbours, and to about 0.03 electron. A positive imbalance makes Vzz more positive, but uneven p orbitals, which aren't counted, often outweigh it.", "At Al1, Al2 and Si, a coarser mesh of k-points may change the gradient by up to a quarter, or by 0.04 × 10²¹ V/m² where it is small.", "Where the asymmetry is near 1, Vzz's sign and axis say little."]}, "run_times": {"this_property": ["r²SCAN single point with electric field gradients (9 atoms, 3,718 k-points): 13 s on 16 vCPUs (AMD EPYC).", "r²SCAN single point with electric field gradients (9 atoms, 1,700 k-points): 29 s on 4 vCPUs (Intel Xeon).", "r²SCAN single point (9 atoms, 832 k-points): 21 s on 4 vCPUs (Intel Xeon).", "Together these used 6.8 vCPU-minutes."]}}